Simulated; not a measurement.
{"formula": "Sc2AuSi2", "space_group": "P4/mbm", "property": "Mössbauer parameters", "of": {"nucleus": "197Au"}, "method": {"name": "r²SCAN", "program": "dft", "known_error": "Those of linear gold(I) were 11 to 38% too small, and those of square-planar gold(III) up to 1.9 mm/s off, most of all where the measured one is near zero."}, "notes": ["Spin–orbit coupling is left out, which can move the gradients at and beside Au. In our tests it moved some heavy elements' by next to nothing, and Bi's in Bi₂Se₃ by over half.", "The line was fitted to shifts from −1.47 to +2.45 mm/s, so one outside that range may be further off."], "structure": {"cell": {"a": 6.532, "c": 4.084}, "sites": [["Sc", "4g", 0.1718, 0.6718, 0], ["Au", "2b", 0, 0, 0.5], ["Si", "4h", 0.3728, 0.8728, 0.5]], "relaxed_in": "r²SCAN", "starting_structure": "a calculated one from the Alexandria database"}, "values": {"sites": {"Au": {"isomer_shift_mm_per_s": null, "quadrupole_splitting_mm_per_s": -0.43, "Vzz_1e21_V_per_m2": -4.08, "asymmetry": 0, "Vzz_axis": "along c"}}}, "ground_state": {"method": "r²SCAN", "program": "dft", "energy_above_hull_meV_per_atom": 11, "magnetic_order": "none"}, "notes_on_the_results": {"notes": ["The parameters are for atoms at rest. Velocities are for the γ ray of 77.3 keV. The splitting has the sign of eQVzz, for the ground level's tabulated quadrupole moment Q of +547 mb (Stone, IAEA, INDC(NDS)-0833, 2021).", "At Au the isomer shift comes out as +2.58 mm/s.", "By Löwdin's projections in the DFT code, Au's d orbitals hold 9.52 electrons, and dxy + dx²−y² − (dxz + dyz)/2 − dz² is −0.11, with z along the axis of Vzz. These counts move charge from anions to cations, so they compare only between sites with like neighbours, and to about 0.03 electron. A positive imbalance makes Vzz more positive, but uneven p orbitals, which aren't counted, often outweigh it.", "The isomer shift is against a source in Pt, from the density at the nucleus by a straight line that is fitted to the measured shifts of 12 sites. It misses those by nearly a fifth of their range, so the shift isn't given as a value."]}, "run_times": {"this_property": ["r²SCAN single point with electric field gradients (10 atoms, 2,268 k-points): 48 s on 4 vCPUs (Intel Xeon).", "r²SCAN single point with electric field gradients on a coarser k-mesh as a check (10 atoms, 1,078 k-points): 57 s on 4 vCPUs (Intel Xeon).", "r²SCAN single point (10 atoms, 504 k-points): 17 s on 4 vCPUs (AMD EPYC).", "Together these used 8.1 vCPU-minutes."]}}